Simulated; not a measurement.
{"formula": "CuInP2Se6", "space_group": "P-31c", "property": "one free layer's structure and bands, and the energy to peel it off the crystal", "method": {"name": "r²SCAN+rVV10, with HSE06 for the gap that is marked so", "program": "dft", "known_error": "In our tests its exfoliation energies lay within the wide scatter of measurements for three crystals and 35% under the one measurement for a fourth, the gaps of 11 monolayers were on average a fifth narrower than tunnelling spectra give on a substrate (which itself narrows them), and the ionisation energies of three dichalcogenides were within 0.15 eV of the usual values on a substrate, so that with the narrow gaps their affinities came out 0.4 to 0.6 eV too large, while wide-gap BN's ionisation energy was 1.5 eV too small. Those tests were all without HSE06."}, "notes": ["The layer's values leave out spin–orbit coupling.", "The shortest contact between the crystal's layers is Se–Se.", "The layer was relaxed with about 14 Å of vacuum between its images, keeping its symmetry, and wasn't tested for distortions or unstable vibrations. Its cell is converged to about 0.3% by its stress, with any steps made between relaxations in fixed cells.", "The space group and the ground state are the bulk crystal's, as are the sizes of the errors in the later notes, though their warnings about the method hold for the layer too.", "The remaining notes are on the crystal's structure and ground state.", "A real form can lie above another if it is made at high pressure or temperature. DFT can also misrank two forms, as r²SCAN puts rutile above anatase, and hcp Co above bcc.", "r²SCAN+rVV10 puts Cu's and Ag's filled d levels too high, so such a compound's gap is typically 0.6 to 1.1 eV too narrow, and can close."], "caution": "Some of these results are doubtful; see the notes after them.", "structure": {"free_layer": {"layer_group_in_its_standard_setting": "p312", "cell": {"a": 6.369, "b": 6.369, "gamma": 120.0}, "columns": ["element", "x", "y", "height_Å"], "atoms": [["Cu", 0.6667, 0.3333, 0.0], ["In", 0.0, 0.0, 0.0], ["P", 0.3333, 0.6667, -1.121], ["P", 0.3333, 0.6667, 1.121], ["Se", 0.3476, 0.3415, -1.697], ["Se", 0.6585, 0.0061, -1.697], ["Se", 0.9939, 0.6524, -1.697], ["Se", 0.3476, 0.0061, 1.697], ["Se", 0.6585, 0.6524, 1.697], ["Se", 0.9939, 0.3415, 1.697]], "relaxed_in": "r²SCAN+rVV10"}, "bulk_crystal": {"cell": {"a": 6.369, "c": 13.322}, "sites": [["Cu", "2c", "1/3", "2/3", 0.25], ["In", "2a", 0, 0, 0.25], ["P", "4f", "1/3", "2/3", 0.6657], ["Se", "12i", 0.0064, 0.3474, 0.1225]], "relaxed_in": "r²SCAN+rVV10", "starting_structure": "a calculated one from the Materials Project"}}, "values": {"exfoliation_energy_meV_per_Å2": 17.5, "exfoliation_energy_meV_per_atom": 62, "layer_band_gap_eV": 0.93, "layer_gap_is_direct": null, "layer_least_direct_gap_eV": 0.94, "layer_least_direct_gap_at": "Γ", "layer_band_gap_hse06_eV": 1.63, "layer_ionisation_energy_eV": 5.22, "layer_electron_affinity_eV": 4.3, "layer_magnetic_order": "none", "layer_thickness_between_outermost_nuclei_Å": 3.39, "layer_strain_when_freed_percent": 0.0, "layer_spacing_in_the_crystal_Å": 6.66, "shortest_contact_between_layers_Å": 3.82}, "ground_state": {"method": "r²SCAN+rVV10", "program": "dft", "energy_above_hull_meV_per_atom": 13, "magnetic_order": "none"}, "notes_on_the_results": {"notes": ["The layer's gap comes out indirect, with its valence top at K and its conduction bottom at Γ, but by under 0.1 eV, too little for the method to settle.", "In HSE06, by the DFT code, at the same positions and without spin–orbit coupling, the layer's gap is 1.63 eV, direct or nearly so. The crystal's gap in HSE06 is 1.27 eV.", "The remaining notes are on the crystal's structure and ground state.", "The crystal lies 13 meV per atom above another structure of this formula, one from our own calculations in space group P31c."]}, "run_times": {"this_property": ["r²SCAN+rVV10 single point, 3 runs: from 14 s (10 atoms, 25 k-points, cell with vacuum) to 20 s (20 atoms, 75 k-points) on 4 vCPUs (AMD EPYC), summing to 51 s.", "r²SCAN+rVV10 single point, 6 runs (20 atoms, 75 k-points): 7 to 20 s each on 16 vCPUs (AMD EPYC), summing to 97 s.", "r²SCAN+rVV10 relaxation in a fixed cell, 2 runs (10 atoms, 25 k-points, cell with vacuum): 19 s (4 steps) and 22 s (5 steps) on 4 vCPUs (AMD EPYC).", "r²SCAN+rVV10 single point with band energies (10 atoms, 25 k-points, bands at 36 k-points, cell with vacuum): 14 s on 16 vCPUs (AMD EPYC).", "r²SCAN+rVV10 single point with band energies (10 atoms, 25 k-points, bands at 14 k-points, cell with vacuum): 23 s on 4 vCPUs (AMD EPYC).", "HSE06 single point with band energies (10 atoms, 48 k-points, bands at 2 k-points): 46 s on 32 vCPUs (AMD EPYC).", "HSE06 single point with band energies (20 atoms, 48 k-points, bands at 5 k-points): 88 s on 16 vCPUs (AMD EPYC).", "Together these used 85 vCPU-minutes."]}}